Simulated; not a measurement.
{"formula": "BaDy2CuO5", "space_group": "Pnma", "property": "phonon spectrum", "method": {"name": "harmonic phonons by finite displacements in r²SCAN", "program": "Our DFT code for the forces and phonopy 4.13 for the interpolation, with our own scripts for the force constants and sums", "known_error": "In our tests of r²SCAN on magnetic insulators, mostly with a U, the highest optical frequency at Γ, without any longitudinal shift, was typically 1% from the measured one and at worst 35% (17 crystals), and the entropy, which lacks the spins' part, up to 22% too low (4)."}, "notes": ["The force constants are from frozen waves at 8 distinct wavevectors, on a superlattice that is at least 11 Å across.", "Its magnetic state has less symmetry than its space group, as has any distortion that comes with it, which can split modes, and where it makes two kinds of one named point, the softer is listed.", "The LO–TO splitting is from Born charges and ε∞ found by perturbation theory in our DFT code with PBEsol+U, on the crystal as relaxed in PBEsol+U, with a U of 7 eV on Cu, so the longitudinal modes and the highest frequency are less sure than the rest.", "The optical frequencies at Γ are without the shift of the longitudinal modes.", "The sums over the modes are given whether or not the crystal survives to each temperature, and leave out anharmonicity, thermal expansion and the spins' part.", "The sums also lack the part of the 4f electrons that are held in the core.", "An instability between the calculated wavevectors could be missed, as could a weak one to a uniform strain.", "The Debye temperature is that of a Debye spectrum with the same mean frequency, and can lie far from the usual one, which rests on the sound waves.", "The dispersion's lines are in the reciprocal axes of the conventional cell, and run from Γ up to the wave that doubles the primitive cell. A point with * is interpolated, which is least sure for the lowest branches, and can make a real mode imaginary. At ζ = 0 the longitudinal modes have their shift for that direction. The moments make some equivalent directions unlike. Each line is only one of those, and its indices don't say which. Only the lowest and the highest modes are listed, and … stands for the rest.", "Wavevectors q are in the reciprocal axes of the conventional cell.", "Our tests of these vibrations against measurement had no crystal with a partly filled 4f shell in the core.", "The remaining notes are on the crystal's structure and ground state.", "Dy is calculated as trivalent, with its 4f electrons held in the core, so their moment and levels are left out. Its PAW file is pslibrary's, regenerated with an added f projector that was set by agreement with VASP.", "r²SCAN can choose the wrong magnetic order, or give one to a crystal that really has none."], "caution": "The crystal's structure or ground state is in some doubt; see the notes after the results.", "structure": {"cell": {"a": 12.147, "b": 5.655, "c": 7.139}, "sites": [["Ba", "4c", 0.0949, 0.25, 0.0691], ["Dy", "4c", 0.2121, 0.25, 0.6148], ["Dy", "4c", 0.4257, 0.25, 0.8969], ["Cu", "4c", 0.3392, 0.25, 0.2837], ["O", "4c", 0.3998, 0.25, 0.5813], ["O", "8d", 0.0676, 0.5071, 0.6645], ["O", "8d", 0.2277, 0.0048, 0.3549]], "relaxed_in": "r²SCAN", "starting_structure": "a measured one from the Crystallography Open Database"}, "values": {"has_imaginary_modes": false, "highest_frequency_cm-1": 610, "optical_frequencies_at_gamma_cm-1": [64, 65, 72, 73, 75, 83, 94, 94, 97, 98, 99, 102, 104, 110, 111, 111, 119, 121, 127, 127, 128, 128, 135, 135, 138, 139, 141, 142, 142, 156, 156, 160, 162, 163, 168, 176, 178, 180, 186, 188, 189, 202, 205, 220, 230, 232, 234, 238, 239, 242, 244, 244, 249, 264, 268, 269, 282, 282, 294, 299, 301, 306, 311, 317, 319, 330, 331, 346, 361, 365, 371, 378, 378, 380, 387, 391, 393, 395, 396, 396, 399, 416, 425, 427, 430, 439, 439, 449, 455, 457, 459, 474, 476, 496, 497, 508, 513, 542, 553, 570, 581, 590, 593, 597, 608], "highest_longitudinal_frequency_at_gamma_cm-1": 610, "frequencies_at_zone_boundary_cm-1": {"q = (1/2, 0, 0)": [36, 36, 43, 43, 70, 70, 78, 78, 87, 87, 94, 94, 96, 96, 100, 100, 110, 110, 113, 113, 117, 117, 126, 126, 131, 131, 134, 134, 140, 140, 149, 149, 158, 158, 164, 164, 172, 172, 177, 177, 184, 184, 188, 188, 203, 203, 230, 230, 236, 236, 239, 239, 243, 243, 245, 245, 267, 267, 269, 269, 293, 293, 305, 305, 311, 311, 326, 326, 337, 337, 350, 350, 366, 366, 384, 384, 385, 385, 393, 393, 399, 399, 401, 401, 426, 426, 437, 437, 442, 442, 450, 450, 463, 463, 488, 488, 498, 498, 535, 535, 548, 548, 577, 577, 593, 593, 605, 605], "q = (0, 0, 1/2)": [56, 56, 68, 68, 75, 75, 78, 78, 84, 84, 87, 87, 93, 93, 99, 99, 111, 111, 112, 112, 114, 114, 134, 134, 136, 136, 138, 138, 141, 141, 152, 152, 156, 156, 158, 158, 166, 166, 174, 174, 180, 180, 187, 187, 207, 207, 214, 214, 232, 232, 236, 236, 242, 242, 260, 260, 267, 267, 281, 281, 291, 291, 296, 296, 310, 310, 330, 330, 337, 337, 369, 369, 371, 371, 383, 383, 387, 387, 391, 391, 399, 399, 408, 408, 410, 410, 421, 421, 448, 448, 458, 458, 473, 473, 488, 488, 494, 494, 538, 538, 550, 550, 569, 569, 589, 589, 606, 606], "q = (1/2, 0, 1/2)": [62, 62, 65, 65, 68, 68, 72, 72, 78, 78, 89, 89, 103, 103, 106, 106, 109, 109, 115, 115, 126, 126, 127, 127, 134, 134, 136, 136, 139, 139, 146, 146, 151, 151, 158, 158, 169, 169, 171, 171, 182, 182, 188, 188, 207, 207, 214, 214, 232, 232, 238, 238, 240, 240, 258, 258, 275, 275, 281, 281, 285, 285, 298, 298, 314, 314, 329, 329, 336, 336, 359, 359, 377, 377, 378, 378, 389, 389, 392, 392, 397, 397, 408, 408, 410, 410, 419, 419, 452, 452, 457, 457, 466, 466, 487, 487, 503, 503, 543, 543, 554, 554, 561, 561, 592, 592, 604, 604], "q = (0, 1/2, 0)": [68, 68, 68, 68, 77, 77, 81, 81, 82, 82, 91, 91, 101, 101, 101, 101, 120, 120, 121, 121, 123, 123, 128, 128, 131, 131, 144, 144, 153, 153, 156, 156, 164, 164, 170, 170, 176, 176, 189, 189, 197, 197, 203, 203, 219, 219, 225, 225, 237, 237, 243, 243, 250, 250, 260, 260, 279, 279, 291, 291, 300, 300, 301, 301, 324, 324, 344, 344, 347, 347, 368, 368, 376, 376, 388, 388, 393, 393, 406, 406, 409, 409, 413, 413, 427, 427, 429, 429, 444, 444, 454, 454, 479, 479, 483, 483, 515, 515, 529, 529, 539, 539, 549, 549, 566, 566, 591, 591], "q = (1/2, 1/2, 0)": [69, 69, 69, 69, 82, 82, 82, 82, 88, 88, 88, 88, 95, 95, 95, 95, 121, 121, 121, 121, 127, 127, 127, 127, 137, 137, 137, 137, 151, 151, 151, 151, 172, 172, 172, 172, 181, 181, 181, 181, 200, 200, 200, 200, 222, 222, 222, 222, 238, 238, 238, 238, 255, 255, 255, 255, 284, 284, 285, 285, 302, 302, 302, 302, 334, 334, 334, 334, 360, 360, 360, 360, 381, 381, 381, 381, 399, 399, 400, 400, 412, 412, 412, 412, 425, 425, 426, 426, 453, 453, 453, 453, 475, 475, 475, 475, 520, 520, 520, 520, 550, 550, 551, 551, 578, 578, 578, 578], "q = (0, 1/2, 1/2)": [73, 73, 73, 73, 82, 82, 85, 85, 88, 88, 95, 95, 103, 103, 104, 104, 108, 108, 110, 110, 116, 116, 119, 119, 136, 136, 152, 153, 158, 158, 160, 160, 165, 165, 166, 166, 177, 177, 190, 190, 198, 198, 204, 204, 219, 219, 220, 220, 228, 228, 232, 232, 248, 248, 258, 259, 291, 291, 292, 292, 306, 307, 316, 316, 328, 328, 344, 344, 356, 356, 362, 362, 378, 378, 385, 386, 389, 389, 394, 394, 400, 401, 411, 411, 423, 423, 432, 432, 444, 444, 456, 456, 459, 459, 474, 474, 527, 527, 529, 529, 543, 543, 562, 563, 566, 566, 584, 584], "q = (1/2, 1/2, 1/2)": [73, 73, 73, 73, 83, 83, 83, 83, 90, 90, 90, 90, 100, 100, 100, 100, 113, 113, 113, 113, 122, 122, 122, 122, 139, 139, 139, 139, 159, 159, 159, 159, 167, 167, 167, 167, 184, 184, 184, 184, 200, 200, 200, 200, 220, 220, 220, 220, 228, 228, 228, 228, 253, 253, 253, 253, 296, 296, 296, 296, 304, 304, 304, 304, 343, 343, 343, 343, 363, 363, 363, 363, 372, 372, 372, 372, 395, 395, 395, 395, 404, 404, 404, 404, 437, 437, 437, 437, 444, 444, 444, 444, 462, 462, 462, 462, 528, 528, 528, 528, 555, 555, 555, 555, 576, 576, 576, 576]}, "dispersion_cm-1": {"(ζ, 0, 0)": {"ζ = 0": [0, 0, 0, 64, 65, 72, 73, 75, 83, 95, 95, 97, 98, 99, 102, 104, 110, "…", 581, 590, 593, 597, 610], "ζ = 1/4*": [18, 23, 37, 53, 58, 73, 75, 82, 86, 92, 93, 94, 98, 100, 105, "…", 579, 590, 596, 598, 609], "ζ = 1/2": [36, 36, 43, 43, 70, 70, 78, 78, 87, 87, 94, 94, 96, 96, 100, 100, 110, 110, 113, 113, 117, 117, 126, 126, 131, 131, 134, 134, 140, 140, "…", 535, 535, 548, 548, 577, 577, 593, 593, 605, 605]}, "(0, ζ, 0)": {"ζ = 0": [0, 0, 0, 64, 65, 72, 73, 75, 83, 94, 95, 98, 99, 102, 104, 105, 110, "…", 581, 590, 593, 597, 608], "ζ = 1/4*": [38, 40, 66, 68, 74, 78, 81, 81, 87, 91, 94, 97, 99, 100, 101, "…", 570, 577, 578, 590, 603], "ζ = 1/2": [68, 68, 68, 68, 77, 77, 81, 81, 82, 82, 91, 91, 101, 101, 101, 101, 120, 120, 121, 121, 123, 123, 128, 128, 131, 131, 144, 144, 153, 153, "…", 529, 529, 539, 539, 549, 549, 566, 566, 591, 591]}, "(0, 0, ζ)": {"ζ = 0": [0, 0, 0, 64, 65, 72, 73, 75, 83, 94, 97, 97, 98, 102, 104, 109, 110, "…", 581, 590, 596, 597, 608], "ζ = 1/4*": [31, 38, 55, 70, 71, 71, 73, 77, 79, 88, 90, 93, 95, 99, 100, "…", 579, 589, 591, 603, 607], "ζ = 1/2": [56, 56, 68, 68, 75, 75, 78, 78, 84, 84, 87, 87, 93, 93, 99, 99, 111, 111, 112, 112, 114, 114, 134, 134, 136, 136, 138, 138, 141, 141, "…", 538, 538, 550, 550, 569, 569, 589, 589, 606, 606]}}, "density_of_states": {"bin_width_cm-1": 40, "percent_of_modes": [0, 6, 13, 12, 9, 8, 6, 7, 5, 9, 8, 6, 3, 4, 4, 1]}, "mean_frequency_cm-1": 279, "mean_frequency_by_element_cm-1": {"Ba": 100, "Dy": 147, "Cu": 217, "O": 380}, "debye_temperature_of_the_mean_frequency_K": 536, "widest_gap_cm-1": 0, "zero_point_energy_meV_per_atom": 51.9, "vibrational_free_energy_meV_per_atom": {"50 K": 52, "100 K": 49, "200 K": 37, "298 K": 16, "600 K": -87, "1000 K": -281}, "vibrational_entropy_J_per_K_mol_atoms": {"50 K": 1.9, "100 K": 6.9, "200 K": 16.6, "298 K": 24.3, "600 K": 40.1, "1000 K": 52.5}, "isochoric_heat_capacity_J_per_K_mol_atoms": {"50 K": 4.3, "100 K": 10.3, "200 K": 17.7, "298 K": 20.9, "600 K": 23.8, "1000 K": 24.5}, "isochoric_specific_heat_at_298_K_J_per_g_K": 0.311, "mean_on_site_force_constant_N_per_m": {"Ba": 96, "Dy": 249, "Cu": 209, "O": 151}, "rms_displacement_along_one_axis_at_298_K_Å": {"Ba": 0.084, "Dy": 0.061, "Cu": 0.067, "O": 0.081}, "rms_displacement_along_one_axis_at_0_K_Å": {"Ba": 0.037, "Dy": 0.029, "Cu": 0.038, "O": 0.057}, "rms_displacement_by_axis_at_298_K_Å": {"Ba": {"a": 0.079, "b": 0.08, "c": 0.093}, "Dy": {"a": 0.06, "b": 0.061, "c": 0.061}, "Cu": {"a": 0.068, "b": 0.063, "c": 0.07}, "O": {"a": 0.08, "b": 0.081, "c": 0.084}}}, "ground_state": {"method": "r²SCAN", "program": "our DFT code", "energy_above_hull_meV_per_atom": 0, "magnetic_order_without_4f_moments": "antiferromagnetic"}, "notes_on_the_results": {"notes": ["The zone's boundary is listed only where a wave doubles the cell. The softest mode there has 54% of its kinetic energy on Dy, 23% on Ba and 13% on O, and moves the atoms mostly along b.", "The spectrum has no gap wider than 6 cm⁻¹.", "The forces are those of its calculated antiferromagnetic order at 0 K.", "The remaining notes are on the crystal's structure and ground state.", "Without a U, the gap in r²SCAN of a compound with moments on an open d shell can be several times too narrow."]}, "run_times": {"this_property": ["Our DFT code, r²SCAN single point, 248 runs (spin-polarised): from 74 s (72 atoms, 24 k-points) to 10 min (144 atoms, 12 k-points) on 16 vCPUs, summing to 18 h.", "Our DFT code, PBEsol+U single point, 3 runs (72 atoms, spin-polarised): from 1.7 min (16 k-points) to 3.0 min (48 k-points) on 16 vCPUs (AMD EPYC), summing to 6.5 min.", "Our DFT code, PBEsol+U search for the lowest filling of the orbitals (72 atoms, 4 k-points, spin-polarised, light settings): 35 s on 4 vCPUs (AMD EPYC).", "Our DFT code, PBEsol+U relaxation (72 atoms, 16 k-points, spin-polarised, 8 steps): 10 min on 16 vCPUs (AMD EPYC).", "Our DFT code, PBEsol+U single point with band energies (72 atoms, 48 k-points, bands at 56 k-points, spin-polarised): 6.7 min on 32 vCPUs (AMD EPYC).", "Our DFT code, PBEsol+U single point with band energies, 2 runs (72 atoms, 48 k-points, spin-polarised): 4.5 min (bands at 24 k-points) and 9.2 min (bands at 31 k-points) on 16 vCPUs (AMD EPYC).", "Our DFT code, PBEsol+U DFPT permittivity and Born charges with their ground state (72 atoms, 16 k-points, 128-point k-mesh for the field's response in a reduced basis, spin-polarised): 52 min on 32 vCPUs (Intel Xeon).", "phonopy, phonon spectrum and thermal properties from given force constants (36 atoms): 9 s on 4 vCPUs (AMD EPYC).", "phonopy, phonon density of states from given force constants (36 atoms): 3 s on 4 vCPUs (AMD EPYC).", "phonopy, phonon dispersion from given force constants (36 atoms): 2 s on 4 vCPUs (AMD EPYC).", "Together these used 332 vCPU-hours."]}}